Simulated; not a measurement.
{"formula": "Sc2FeAgC", "space_group": "P4/mmm", "property": "altermagnetism and spin splitting", "method": {"name": "r²SCAN", "program": "dft", "known_error": "Its classing of a given order agreed with a second analysis for all 137 antiferromagnets in our tests, so it is as sure as the calculated order and structure."}, "notes": ["In the calculated order, spins are opposed in all of the Fe–Fe pairs at 3.71 Å and in none at 4.61 Å. The real crystal's pattern can be another.", "The remaining notes are on the crystal's structure and ground state.", "r²SCAN puts the magnetic metals Cr, Fe and Co too low in energy beside many of their compounds, so one that has been made can seem unstable, most of all where that element is among its competing phases.", "r²SCAN can give a metal moments that are too large, or that the real one lacks, and can choose the wrong order."], "values": {"is_altermagnet": false, "largest_spin_moment_within_a_sphere_μB": 1.97}, "structure": {"cell": {"a": 4.606, "c": 3.708}, "sites": [["Sc", "2e", 0, 0.5, 0.5], ["Fe", "1a", 0, 0, 0], ["Ag", "1c", 0.5, 0.5, 0], ["C", "1b", 0, 0, 0.5]], "relaxed_in": "r²SCAN", "starting_structure": "a calculated one from the Alexandria database"}, "ground_state": {"method": "r²SCAN", "program": "dft", "energy_above_hull_meV_per_atom": 29, "magnetic_order": "antiferromagnetic"}, "notes_on_the_results": {"notes": ["It isn't an altermagnet, since a translation takes one spin's atoms to the other's, which makes the two spins' bands the same at every k-point. None of the orders that were searched is one."]}}